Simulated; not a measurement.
{"reaction": "In(OMe)3 + NH3 → In(NH2)(OMe)2 + MeOH", "what": "Exchange of OMe in trimethoxoindium with NH3, in the gas", "ligands": {"OMe": "methoxo", "NH2": "amido"}, "about": "Each species is calculated as one uncharged molecule in vacuum, in its lowest form found, whatever its form in a real solid, liquid or vapour. Molecules are chosen to fill series, and some have never been made.", "series": ["Exchange of OMe in M(OMe)3 with NH3, in the gas", "Exchange of X in InX3 with NH3, in the gas", "Exchange of OMe in In(OMe)3 with a co-reactant, in the gas"], "method": {"program": "Our DFT code, in Gaussian basis sets, with all electrons and scalar relativity (X2C).", "structures": "Shapes, conformers and spins were searched with the learned potential OrbMol-v2. The lowest few of each spin were then relaxed in PBE0-D3(BJ), which also gave the harmonic vibrations. That used x2c-TZVPPall on C and H, and the energies' basis on other atoms.", "energies": "Single points on those structures, each with a search for lower electronic states, in x2c-TZVPPall (quadruple zeta from K on) with added diffuse functions, and with no counterpoise correction. Open shells are unrestricted, and so is a singlet where that lowers it. Each species has the spin that is lowest in ωB97M-V, which is the main method. ωB97M(2) is a double hybrid.", "CCSD(T)": "On restricted Hartree–Fock orbitals, in x2c-TZVPPall, plus MP2's change on going to x2c-QZVPPall with added diffuse functions. Hf to Hg instead have cc-pwCVTZ-PP and cc-pwCVQZ-PP, with core potentials. The valence is correlated, with any shells just under it, and the rest is frozen. It isn't extrapolated to a complete basis.", "ωB97M-V in PySCF": "A repeat in a second code, PySCF, on the same structures, in def2-TZVPPD, which has core potentials beyond Kr and otherwise no relativity.", "thermal_terms": "An ideal gas at 1 bar, of rigid rotors with PBE0-D3(BJ)'s unscaled harmonic vibrations. The entropy of modes under about 100 cm⁻¹ is damped by Grimme's formula. Only one conformer counts, so entropies and free energies of floppy molecules are rough. All the methods share these terms, and the spin–orbit shift.", "charges_and_bond_orders": "Intrinsic charges and spin populations come from our DFT code's own form of intrinsic atomic orbitals, and bond orders are Wiberg–Mayer indices in similar orbitals.", "spin_orbit_coupling": "Its shift is that of self-consistent two-component PBE0, in a triple-zeta basis with spin–orbit core potentials on heavy atoms. A light degenerate radical has its first-order lowering instead, and a free F, Cl or Br atom has its hydride's shift plus that lowering (an atom's from our DFT code's built-in PBE atom)."}, "check_against_measurements": "This reaction counts as unchecked, as the check had too few cases like it. On 30 measured exchange enthalpies (nearly all the mean, per ligand, of replacing all of a centre's halides, methyls or hydrides with HF or water), ωB97M-V is off by a mean of 5 kJ/mol (11%), and passes the marks that were set beforehand.", "check_of_the_search": "Of 139 random reactions that were searched again, with 2.5 times the effort and other random starts, 0 of 263 species and 2 of 32 saddles came out over 4 kJ/mol lower. The largest fall in a barrier was 41 kJ/mol (13%). The reaction enthalpies moved by a mean of 0.1 kJ/mol (0.04%). That leaves out 1 whose repeat hadn't ended.", "products_less_reactants": {"enthalpy_at_298_K_kJ_per_mol": {"ωB97M-V": 8.0, "PBE0-D3(BJ)": 7.1, "r²SCAN-D4": 14.0, "ωB97M(2)": 10.9, "CCSD(T)": 8.8, "ωB97M-V in PySCF": 6.6}, "agreement": "The 6 values agree on its sign. They span 7 kJ/mol, or 93% of ωB97M-V's.", "its_parts_kJ_per_mol": {"ωB97M-V electronic energy": 8.4, "spin–orbit shift": -0.1, "PBE0-D3(BJ) zero-point energy": 2.7, "heating to 298 K": -3.0}, "PBE0-D3(BJ)_entropy_at_298_K_J_per_mol_K": 19, "ωB97M-V_Gibbs_energy_at_1_bar_kJ_per_mol": {"298 K": 2, "500 K": -4, "700 K": -11}, "D3(BJ)_dispersion's_part_of_PBE0's_value_kJ_per_mol": -0.1}, "barrier": {"path": "One step, in the reactant's spin, in which one molecule of the co-reactant binds to the centre, and passes a hydrogen to the leaving ligand's donor atom. No other mechanism was searched, and one may be faster. Any complex of the two reactants isn't calculated here. Where a Lewis acid meets a base such as NH3 or H2O, the barrier from their complex can be higher by 100 kJ/mol or more.", "search": "It's the lowest found in 32 tries with the learned potential OrbMol-v2, refined in PBE0-D3(BJ). Only the potential's own saddle, which lies close by, was followed downhill to both sides.", "check_against_measurements": "This kind of step is unchecked, as the check had no such case. A check on 9 measured activation energies (of β-hydride elimination from alkyls of B, Al and Ga, and of the decay of SiH4, Si2H6 and GeH4) missed its marks, as only 5 gave a saddle in PBE0. With ωB97M-V added for such saddles, 9 of the same cases give one, and ωB97M-V is off by a mean of 10 kJ/mol (6.3%), and most on Si2H6, whose saddle lies under its products. Its changes between like molecules are 83% off, and too few are clear for a verdict.", "notes": ["The saddle lies below the separate reactants, which first bind to each other.", "In enthalpy the saddle lies below the separate products, so parting those takes more than this barrier."], "from_the_separate_reactants_to_the_saddle_without_tunnelling": {"enthalpy_at_298_K_kJ_per_mol": {"ωB97M-V": -43.4, "PBE0-D3(BJ)": -49.8, "r²SCAN-D4": -51.1, "ωB97M(2)": -40.8, "CCSD(T)": -41.6, "ωB97M-V in PySCF": -43.8}, "agreement": "The 6 values agree on its sign. They span 10 kJ/mol, or 24% of ωB97M-V's.", "its_parts_kJ_per_mol": {"ωB97M-V electronic energy": -37.0, "spin–orbit shift": 0.1, "PBE0-D3(BJ) zero-point energy": -1.2, "heating to 298 K": -5.3}, "PBE0-D3(BJ)_entropy_at_298_K_J_per_mol_K": -149, "ωB97M-V_Gibbs_energy_at_1_bar_kJ_per_mol": {"298 K": 1, "500 K": 31, "700 K": 61}, "D3(BJ)_dispersion's_part_of_PBE0's_value_kJ_per_mol": -8.9}, "saddle_in_PBE0-D3(BJ)": {"imaginary_wavenumber_cm⁻¹": 1053, "breaking": [{"bond": "N–H", "length_Å": 1.324, "order": 0.42}, {"bond": "In–O", "length_Å": 2.19, "order": 0.38}], "forming": [{"bond": "O–H", "length_Å": 1.193, "order": 0.42}, {"bond": "In–N", "length_Å": 2.159, "order": 0.57}], "moving_hydrogen's_intrinsic_charge_e": 0.35, "centre's_intrinsic_charge_e": 1.34, "atoms_Å": "In 0.000 0.000 0.000; C 1.193 -0.774 -2.586; O 0.039 -0.277 -1.964; H 0.980 -0.918 -3.651; H 2.045 -0.082 -2.516; H 1.516 -1.741 -2.180; C -2.907 0.559 0.334; O -1.650 0.537 0.958; H -3.239 -0.437 0.014; H -2.936 1.215 -0.545; H -3.643 0.936 1.051; C 0.481 -2.383 2.159; O 0.996 -1.609 1.102; H 1.299 -2.870 2.698; H -0.174 -3.161 1.763; H -0.098 -1.781 2.869; N 1.763 0.659 1.058; H 1.617 -0.623 1.356; H 2.590 0.928 0.544; H 1.614 1.332 1.797"}}, "rates": {"method": "Transition-state theory for this one path, with no tunnelling or recrossing, for a free precursor molecule in 100 Pa of the co-reactant. It's capped where the step or its reverse would outrun the collisions of hard spheres 5 Å across. Where the two bind by over about 90 kJ/mol, most of the precursor can be held as their complex, and reacts more slowly than this. It's the forward rate alone, in the high-pressure limit, so a small molecule at a reactor's pressure can be far slower, and a surface far faster. The rates aren't checked against measurements, and an error of 10 kJ/mol changes one 8-fold at 300 °C. The methods share their entropies, whose error can be tenfold too, and isn't in the spread.", "200 °C": {"log10_of_the_rate_per_s": {"ωB97M-V": 7.0, "PBE0-D3(BJ)": 7.0, "r²SCAN-D4": 6.5, "ωB97M(2)": 6.7, "CCSD(T)": 6.8}, "spread_across_methods_in_powers_of_ten": 0.5, "at the cap that the reactants' meeting sets": ["ωB97M-V", "PBE0-D3(BJ)"]}, "300 °C": {"log10_of_the_rate_per_s": {"ωB97M-V": 6.3, "PBE0-D3(BJ)": 6.8, "r²SCAN-D4": 6.8, "ωB97M(2)": 6.0, "CCSD(T)": 6.1}, "spread_across_methods_in_powers_of_ten": 0.8, "in_ωB97M-V": {"set_by": "the saddle", "ΔH_kJ_per_mol": -42, "log10_of_the_prefactor_of_exp(−ΔH/RT)_per_s": 2.4}}, "400 °C": {"log10_of_the_rate_per_s": {"ωB97M-V": 5.7, "PBE0-D3(BJ)": 6.2, "r²SCAN-D4": 6.3, "ωB97M(2)": 5.5, "CCSD(T)": 5.6}, "spread_across_methods_in_powers_of_ten": 0.8, "in_ωB97M-V": {"set_by": "the saddle", "ΔH_kJ_per_mol": -41, "log10_of_the_prefactor_of_exp(−ΔH/RT)_per_s": 2.5}}}, "species": [{"species": "In(OMe)3", "name": "trimethoxoindium", "formula": "C3H9InO3", "spin": "singlet", "starts_relaxed": {"by the learned potential": 32, "by DFT, until clearly higher": 2}, "in_PBE0-D3(BJ)": {"bonds_to_the_centre": [{"ligand": "OMe", "count": 3, "distances_Å": {"In–O": 1.973}, "bond_order": 0.78, "relaxed_force_constant_N_per_m": 299, "ligand's_intrinsic_charge_e": -0.46}], "angles_degrees": {"O–In–O": [120]}, "centre's_charge_e": {"intrinsic": 1.39, "Bader": 1.83}, "dipole_moment_D": 0.05, "highest_filled_level_eV": -7.66, "orbital_gap_eV": 5.77, "zero_point_energy_kJ_per_mol": 323.7, "entropy_at_298_K_J_per_mol_K": 454, "strongest_harmonic_infrared_bands_[cm⁻¹,km/mol]": [[556, 169], [1103, 667], [2996, 301], [3053, 131], [3079, 96]], "atoms_Å": "In 0.000 0.000 0.000; C 1.529 0.090 -2.541; O 0.370 0.520 -1.867; H 1.494 0.489 -3.559; H 2.450 0.452 -2.070; H 1.597 -1.002 -2.612; C -2.568 1.470 0.232; O -1.627 0.662 0.899; H -3.110 0.921 -0.547; H -2.119 2.355 -0.233; H -3.300 1.815 0.968; C 1.034 -1.570 2.297; O 1.265 -1.163 0.970; H 1.894 -2.162 2.624; H 0.140 -2.198 2.395; H 0.927 -0.726 2.988"}}, {"species": "NH3", "name": "ammonia", "formula": "H3N", "smiles": "N", "spin": "singlet"}, {"species": "In(NH2)(OMe)2", "name": "amidodimethoxoindium", "formula": "C2H8InNO2", "spin": "singlet", "starts_relaxed": {"by the learned potential": 32, "by DFT, until clearly higher": 3}, "in_PBE0-D3(BJ)": {"bonds_to_the_centre": [{"ligand": "NH2", "count": 1, "distances_Å": {"In–N": 2.008}, "bond_order": 0.96, "relaxed_force_constant_N_per_m": 257, "ligand's_intrinsic_charge_e": -0.34}, {"ligand": "OMe", "count": 2, "distances_Å": {"In–O": 1.982}, "bond_order": 0.75, "relaxed_force_constant_N_per_m": 286, "ligand's_intrinsic_charge_e": -0.49}], "angles_degrees": {"N–In–O": [120], "O–In–O": [120]}, "centre's_charge_e": {"intrinsic": 1.31, "Bader": 1.76}, "dipole_moment_D": 0.99, "highest_filled_level_eV": -7.41, "orbital_gap_eV": 5.85, "zero_point_energy_kJ_per_mol": 281.9, "entropy_at_298_K_J_per_mol_K": 427, "strongest_harmonic_infrared_bands_[cm⁻¹,km/mol]": [[469, 118], [531, 107], [1131, 335], [2989, 196], [3041, 98]], "atoms_Å": "In 0.000 0.000 0.000; N 1.188 -0.149 -1.612; H 0.745 0.073 -2.492; H 1.664 -1.035 -1.705; C -2.304 1.565 1.123; O -1.500 1.296 0.005; H -2.816 0.674 1.506; H -3.074 2.285 0.828; H -1.739 2.007 1.953; C -0.286 -0.910 2.848; O 0.433 -1.014 1.647; H 0.194 -1.551 3.594; H -1.327 -1.241 2.749; H -0.298 0.111 3.250"}}, {"species": "MeOH", "name": "methanol", "formula": "CH4O", "smiles": "CO", "spin": "singlet"}], "run_times": ["search over shapes, conformers and spins, with the learned potential OrbMol-v2, 4 runs (4 to 16 atoms): 11 to 79 s each on 4 vCPUs (AMD EPYC).", "PBE0-D3(BJ) relaxations and vibrations, in our DFT code, 2 runs (14 to 16 atoms): 153 to 253 s each on 8 vCPUs (AMD EPYC).", "single points in four functionals, with PBE0's charges and bond orders, in our DFT code, 3 runs (14 to 20 atoms): 54 to 114 s each on 8 vCPUs (AMD EPYC).", "PBE0-D3(BJ) relaxations and vibrations, in our DFT code, 2 runs (4 to 6 atoms): 7 to 16 s each on 4 vCPUs (AMD EPYC).", "single points in four functionals, with PBE0's charges and bond orders, in our DFT code, 2 runs (4 to 6 atoms): 15 to 20 s each on 4 vCPUs (AMD EPYC).", "PBE0 single points without and with spin–orbit coupling, in our DFT code, 4 runs (4 to 16 atoms): 3 to 14 s each on 4 vCPUs (AMD EPYC).", "CCSD(T) in a triple-zeta basis, and MP2 in a quadruple-zeta one, in our DFT code, 2 runs (14 to 16 atoms): 90 to 234 s each on 16 vCPUs (AMD EPYC).", "CCSD(T) in a triple-zeta basis, and MP2 in a quadruple-zeta one, in our DFT code, 2 runs (4 to 6 atoms): 3 to 5 s each on 4 vCPUs (AMD EPYC).", "search for the saddle point, with the learned potential OrbMol-v2 (20 atoms): 526 s on 4 vCPUs (AMD EPYC).", "PBE0-D3(BJ) saddle search and vibrations, in our DFT code (20 atoms): 164 s on 8 vCPUs (AMD EPYC).", "PBE0 single points without and with spin–orbit coupling, in our DFT code (20 atoms): 16 s on 8 vCPUs (AMD EPYC).", "CCSD(T) in a triple-zeta basis, and MP2 in a quadruple-zeta one, in our DFT code (20 atoms): 271 s on 32 vCPUs (AMD EPYC)."]}